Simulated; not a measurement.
{"formula": "CsPbDyI6", "space_group": "P312", "property": "refractive index and optical absorption", "method": {"name": "r²SCAN+rVV10 by independent particles, moved to HSE06's gap, without excitons, local fields, phonons or spin–orbit coupling", "program": "our DFT code", "known_error": "We have no test with 4f electrons held in the core, and in our tests on 54 other crystals with direct gaps over 1.2 eV, it missed the refractive index measured below the gap by 3% on average."}, "notes": ["If p, d or f levels of Pb and I form a band edge, spin–orbit coupling mixes them, which can shrink the spread between polarisations. The 4f electrons of Dy are held in the core, so every transition from or to them is missing, and the real crystal can absorb light below these onsets.", "The onsets share the error of HSE06's gap. In our tests on ten halides of Tl or Pb, HSE06 without spin–orbit coupling missed the measured gap by 0.3 eV on average, either way.", "In our tests on five halides of Tl or Pb, HSE06's gap with the coupling was 0.4 to 1.0 eV narrower than the measured one.", "Coordinates of k are in the reciprocal axes of the conventional cell.", "The remaining notes are on the crystal's structure and ground state.", "Dy is calculated as trivalent, with its 4f electrons held in the core, so their moment and levels are left out. Its PAW file is pslibrary's, regenerated with an added f projector that was set by agreement with VASP.", "The gap in r²SCAN+rVV10 is usually too narrow, but the 4f levels that are left out, above all Pr's and Tb's, can really lie inside a wide gap, and make the real one narrower still.", "With spin–orbit coupling a gap in r²SCAN+rVV10 is usually too narrow, so it needn't be nearer the real one than the gap without.", "The ground state's values with spin–orbit coupling are our DFT code's without it, plus the changes that VASP finds in r²SCAN, since our DFT code can't add it with our PAW files that hold 4f electrons in the core."], "caution": "Some of these results are doubtful; see the notes after them.", "values": {"refractive_index_at_long_wavelengths": 2.01, "electronic_permittivity": 4.05, "refractive_index_at_589_nm": 2.11, "refractive_index_at_589_nm_by_polarisation": {"across c": 2.13, "along c": 2.07}, "birefringence_at_long_wavelengths": 0.041, "birefringence_at_589_nm": 0.059, "abbe_number": 14, "onset_of_direct_absorption_at_1_per_μm_eV": 4.01, "onset_above_band_gap_eV": 0.01, "onset_of_direct_absorption_at_10_per_μm_eV": 4.08, "direct_absorption_at_589_nm_per_μm": 0, "efficiency_of_an_ideal_solar_cell_0.5_μm_thick_by_direct_absorption_percent": 0.0}, "structure": {"cell": {"a": 8.137, "c": 7.827}, "sites": [["Cs", "1a", 0, 0, 0], ["Pb", "1d", "1/3", "2/3", 0.5], ["Dy", "1f", "2/3", "1/3", 0.5], ["I", "6l", 0.3903, 0.0175, 0.7317]], "relaxed_in": "r²SCAN+rVV10", "starting_structure": "a calculated one from the Alexandria database"}, "ground_state": {"method": "r²SCAN+rVV10", "program": "our DFT code", "energy_above_hull_meV_per_atom": 46, "magnetic_order_without_4f_moments": "none"}, "notes_on_the_results": {"notes": ["Every transition is moved up by 0.46 eV, which makes the least direct gap 4.01 eV, as in HSE06. That is also its band gap, to within 0.02 eV.", "The transition across r²SCAN+rVV10's least direct gap, at a point near k = (0.33, 0.33, 0.31), is allowed: its Kane energy 2|p|²/m is 2.12 eV, as a mean over polarisations (3.2 across c and 0.00 along c).", "Some polarisation reaches 1 per μm at 4.01 eV, and at 4.23 eV all of them do, a spread of 0.22 eV. By axis, it is first reached at 4.01 eV across c and 4.23 eV along c.", "Up to 11 eV, the mean ε₂, smoothed by 0.1 eV, has peaks of 5.0 at 4.3 eV, 7.2 at 5.1 eV, 4.6 at 6.5 eV and 3.6 at 7.4 eV.", "Spin–orbit coupling, which is left out, narrows the least direct gap by an estimated 0.78 eV, and may move the onsets by as much.", "The remaining notes are on the crystal's structure and ground state.", "The ground state's band edges weren't searched for again with spin–orbit coupling, so its gap with that may be too wide."]}, "run_times": {"this_property": ["Our DFT code, HSE06 single point with band energies (9 atoms, 12 k-points, bands at 5 k-points): 2.0 min on 16 vCPUs (Intel Xeon).", "Our DFT code, r²SCAN+rVV10 single point with independent-particle optics (9 atoms, 4×4×4 k-mesh, 146 bands, k·p interpolation between the k-points): 2.6 min on 4 vCPUs (Intel Xeon).", "Our DFT code, r²SCAN+rVV10 single point with independent-particle optics (9 atoms, 4×4×4 k-mesh, 1 k-point for the optics, 38 empty bands): 1.8 min on 4 vCPUs (Intel Xeon).", "Together these used 49 vCPU-minutes."]}}